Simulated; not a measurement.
{"formula": "Er2Mn2O7", "space_group": "Fd-3m", "property": "band gap", "method": {"name": "HSE06, without phonons or spin–orbit coupling", "program": "our DFT code", "known_error": "In our tests on 44 magnetic insulators of 3d metals, HSE06 missed the measured gap, mostly an edge of absorption, by 0.7 eV on average, and was usually too wide."}, "notes": ["Real 4f levels can lie within the gap, and absorb light below it.", "Excitations within a partly filled d shell can absorb light far below this gap.", "The remaining notes are on the crystal's structure and ground state.", "Er is calculated as trivalent, with its 4f electrons held in the core, so their moment and levels are left out. Its PAW file is pslibrary's, regenerated with an added f projector that was set by agreement with VASP.", "r²SCAN+U can choose the wrong magnetic order, or give one to a crystal that really has none."], "values": {"band_gap_eV": 2.69, "gap_type": "direct", "valence_top_at": "Γ", "conduction_bottom_at": "Γ", "least_direct_gap_eV": 2.69, "sizes_of_the_largest_moments_within_atomic_spheres_μB": {"Mn": 2.71}}, "structure": {"origin_choice": 2, "cell": {"a": 9.847}, "sites": [["Er", "16c", 0, 0, 0], ["Mn", "16d", 0.5, 0.5, 0.5], ["O", "8a", 0.125, 0.125, 0.125], ["O", "48f", 0.4202, 0.125, 0.125]], "relaxed_in": "r²SCAN+U (U = 1.7 eV on Mn)", "starting_structure": "a measured one from the Crystallography Open Database"}, "ground_state": {"method": "r²SCAN+U", "program": "our DFT code", "energy_above_hull_meV_per_atom": 0, "band_gap_eV": 1.74, "magnetic_order_without_4f_moments": "ferromagnetic"}, "notes_on_the_results": {"notes": ["Both edges belong to the majority spin."]}, "run_times": {"this_property": ["Our DFT code, HSE06 single point with band energies (22 atoms, 3×3×3 k-mesh, bands at 3 k-points, spin-polarised): 2.2 min on 16 vCPUs (AMD EPYC)."]}}